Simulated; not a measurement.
{"formula": "CrRh3", "space_group": "Pmmn", "property": "magnetic ground state among collinear orders", "method": {"name": "r²SCAN", "program": "dft", "known_error": "On metals of V to Ni other than oxides and halides in our tests, it told rightly whether a magnet has a net moment or is an antiferromagnet in 82 of 96, made strong magnets' net moments 14% too large on average, and gave moments to 13 of 22 that have no magnetic order. Its competing phases and elements may have used any of our builds. Put on one zero, their energies agreed within 0.13 meV per atom in nine of ten, but about one magnetic run in fifty ended in another state."}, "notes": ["The moments are spins alone, and a site's is that within a sphere whose radius is about 0.4 of its atom's shortest bond.", "A label such as Rh1 counts that element's sites, in the structure's order.", "r²SCAN puts the magnetic metals Cr, Fe and Co too low in energy beside many of their compounds, so one that has been made can seem unstable, most of all where that element is among its competing phases.", "Plain r²SCAN's moments in the antiferromagnetic metals that we tested were about right where the measured ones are large, but 1 to 2 μB too high where those are about 2 μB or less. Plain r²SCAN also gives moments, small or large, to many metals that have no magnetic order."], "caution": "Some of these results are doubtful; see the notes after them.", "structure": {"origin_choice": 2, "cell": {"a": 4.292, "b": 5.392, "c": 4.682}, "sites": [["Cr", "2a", 0.25, 0.25, 0.1699], ["Rh", "2b", 0.25, 0.75, 0.165], ["Rh", "4e", 0.25, 0.0024, 0.6682]], "relaxed_in": "r²SCAN", "starting_structure": "a calculated one from the Alexandria database"}, "values": {"magnetic_order": "antiferromagnetic", "kind_of_order_is_decided_in_this_method": true, "net_moment_μB_per_formula_unit": 0.0, "site_moments_μB": {"Cr": [2.6, -2.6], "Rh1": [0.24, -0.24], "Rh2": [0.16, -0.16]}, "list_of_orders": [{"order": "the ground state's order (spins opposed in none of the Cr–Cr pairs at 3.80 Å, none at 4.30 Å and all at 4.66 Å)", "energy_meV_per_magnetic_atom": -50}, {"order": "spins opposed in half of the Cr–Cr pairs at 3.80 Å, all at 4.30 Å and half at 4.66 Å", "energy_meV_per_magnetic_atom": -22}, {"order": "parallel spins on Cr with Rh1 and Rh2 opposed", "energy_meV_per_magnetic_atom": 0}, {"order": "spins opposed in half of the Cr–Cr pairs at 3.80 Å, none at 4.30 Å and half at 4.66 Å", "energy_meV_per_magnetic_atom": 8.3}, {"order": "spins opposed in all of the Cr–Cr pairs at 3.80 Å, none at 4.30 Å and all at 4.66 Å", "energy_meV_per_magnetic_atom": 9.1}]}, "ground_state": {"method": "r²SCAN", "program": "dft", "energy_above_hull_meV_per_atom": 46}, "notes_on_the_results": {"notes": ["By their coarse meshes of k-points, the list's energies can be several meV off.", "The crystal lies 46 meV per atom above another structure of this formula, one from the Materials Project in space group Pm-3m.", "Spins are parallel out to 4.29 Å, and opposed in all of the Cr–Cr pairs at 4.63 Å and in all at 4.68 Å. The spins form (001) layers 1.6 to 3.1 Å apart, two up and two down.", "This is the lowest state found from 12 collinear starts. The list's distances and energies, per Cr, are from rougher runs with fewer k-points, on the structure relaxed from parallel spins. With the two compared states relaxed and with the full k-points, this state lies 56 meV per Cr below the state whose large Cr spins are parallel. The list leaves out further states, from +12.2 up."]}}